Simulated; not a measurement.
{"series": "Splitting the dimer of M(NMe2)3, in the gas", "what_changes": "the central atom, M", "about": "These values are gathered from the members' own records, and the series may have further members that aren't given here. A pair of members is compared in the methods that have both. The methods disagree on it if two put it in opposite orders, each by more than any stated margin, and it's otherwise too close to tell if one is within that margin. Signs are counted likewise. A percentage is null where the mean size is within the margin. Agreement between methods doesn't show that they're right.", "quantities": [{"quantity": "the reaction's enthalpy at 298 K, in kJ/mol", "methods_and_checks": ["Single points, in Gaussian bases, on PBE0-D3(BJ) structures, with shared vibrational and spin–orbit terms. CCSD(T) is in a triple-zeta basis, with MP2's correction to quadruple zeta. A member may never have been made. The check that follows covers only the members that are marked as within it. On 20 measured enthalpies of splitting dimers (halides of Li, Na, K, Al, Ga, In, Sn and Fe, and Al2Me6), ωB97M-V is off by a mean of 5 kJ/mol (3.1%), and passes the marks that were set beforehand."], "members": [{"member": "Sc(NMe2)3", "note": "The dimer is bridged by 2 NMe2.", "ωB97M-V": 254.1, "PBE0-D3(BJ)": 248.7, "r²SCAN-D4": 240.6, "ωB97M(2)": 262.3}, {"member": "Y(NMe2)3", "note": "The dimer is bridged by 2 NMe2.", "ωB97M-V": 249.5, "PBE0-D3(BJ)": 241.4, "r²SCAN-D4": 239.9, "ωB97M(2)": 249.7}, {"member": "La(NMe2)3", "note": "The dimer is bridged by 2 NMe2.", "ωB97M-V": 206.6, "PBE0-D3(BJ)": 197.2, "r²SCAN-D4": 195.0, "ωB97M(2)": 208.7}, {"member": "Lu(NMe2)3", "note": "The dimer is bridged by 2 NMe2.", "ωB97M-V": 279.6, "PBE0-D3(BJ)": 271.6, "r²SCAN-D4": 276.0, "ωB97M(2)": 283.4}, {"member": "Al(NMe2)3", "note": "The dimer is bridged by 2 NMe2.", "ωB97M-V": 203.2, "PBE0-D3(BJ)": 200.9, "r²SCAN-D4": 194.6, "ωB97M(2)": 196.8}, {"member": "Ga(NMe2)3", "note": "The dimer is bridged by 2 NMe2.", "ωB97M-V": 164.9, "PBE0-D3(BJ)": 156.6, "r²SCAN-D4": 155.4, "ωB97M(2)": 164.5}, {"member": "In(NMe2)3", "note": "The dimer is bridged by 2 NMe2.", "ωB97M-V": 203.9, "PBE0-D3(BJ)": 192.8, "r²SCAN-D4": 194.3, "ωB97M(2)": 204.3}], "agreement": {"margin": 4.0, "all methods": {"on_each_member's_sign": {"agree": 7, "disagree": 0}, "on_each_pair's_order": {"agree": 17, "disagree": 1, "too_close_to_tell": 3}}, "PBE0-D3(BJ) against ωB97M-V": {"on_each_member's_sign": {"agree": 7, "disagree": 0}, "on_each_pair's_order": {"agree": 18, "disagree": 0, "too_close_to_tell": 3}, "mean_difference": -7.51, "mean_absolute_difference_as_percent_of_the_mean_size": 3.4, "mean_absolute_difference_in_changes_between_members_as_percent_of_their_mean_size": 7.1}, "r²SCAN-D4 against ωB97M-V": {"on_each_member's_sign": {"agree": 7, "disagree": 0}, "on_each_pair's_order": {"agree": 17, "disagree": 0, "too_close_to_tell": 4}, "mean_difference": -9.43, "mean_absolute_difference_as_percent_of_the_mean_size": 4.2, "mean_absolute_difference_in_changes_between_members_as_percent_of_their_mean_size": 7.3}, "ωB97M(2) against ωB97M-V": {"on_each_member's_sign": {"agree": 7, "disagree": 0}, "on_each_pair's_order": {"agree": 18, "disagree": 0, "too_close_to_tell": 3}, "mean_difference": 1.13, "mean_absolute_difference_as_percent_of_the_mean_size": 1.4, "mean_absolute_difference_in_changes_between_members_as_percent_of_their_mean_size": 11.0}}}]}